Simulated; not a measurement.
{"formula": "AgHgPS4", "space_group": "Pc", "property": "band gap", "method": {"name": "HSE06, without phonons or spin–orbit coupling, but for the values that name the coupling", "program": "dft", "known_error": "In our tests on 80 compounds of Cu or Ag, HSE06 missed the measured gap by 0.35 eV on average, and was usually too narrow."}, "notes": ["The change that spin–orbit coupling makes to the gap is from HSE06 made self-consistent with it.", "Coordinates of k are in the reciprocal axes of the conventional cell."], "values": {"band_gap_eV": 2.53, "gap_type": "indirect", "valence_top_at": "zone-boundary point k = (0, 0.5, 0)", "conduction_bottom_at": "Γ", "least_direct_gap_eV": 2.6, "least_direct_gap_at": "Γ", "band_gap_with_spin_orbit_eV": 2.53, "least_direct_gap_with_spin_orbit_eV": 2.6}, "measured": ["Measured: band gap 2.63 eV (optical band gap)."], "structure": {"cell": {"a": 6.32, "b": 6.486, "c": 9.835, "beta": 129.13}, "sites": [["Ag", "2a", 0, 0.1379, 0], ["Hg", "2a", 0.2457, 0.3156, 0.745], ["P", "2a", 0.49, 0.1839, 0.4963], ["S", "2a", 0.1302, 0.3091, 0.2832], ["S", "2a", 0.4294, 0.1193, 0.0261], ["S", "2a", 0.6225, 0.3478, 0.7172], ["S", "2a", 0.7762, 0.2148, 0.4602]], "relaxed_in": "r²SCAN", "starting_structure": "a calculated one from the Open Quantum Materials Database"}, "ground_state": {"method": "r²SCAN", "program": "dft", "energy_above_hull_meV_per_atom": 0, "band_gap_eV": 1.85, "band_gap_with_spin_orbit_eV": 1.85, "magnetic_order": "none"}, "run_times": {"this_property": ["HSE06 single point with band energies (14 atoms, 36 k-points, bands at 8 k-points): 52 s on 16 vCPUs (AMD EPYC).", "HSE06 single point (14 atoms, 12 k-points): 13 s on 16 vCPUs (AMD EPYC).", "HSE06+SOC single point (14 atoms, 12 k-points): 57 s on 16 vCPUs (AMD EPYC).", "Together these used 33 vCPU-minutes."]}}